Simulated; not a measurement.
{"series": "The residual resistivity of NiSi2 (fluorite) as it loses its order", "what_changes": "the long-range chemical order, and lastly the lattice", "about": "These values are gathered from the members' own records, and the series may have further members that aren't given here. A pair of members is compared in the methods that have both. The methods disagree on it if two put it in opposite orders, each by more than any stated margin, and it's otherwise too close to tell if one is within that margin. Signs are counted likewise. A percentage is null where the mean size is within the margin. Agreement between methods doesn't show that they're right.", "quantities": [{"quantity": "the residual resistivity, in µΩ·cm", "methods_and_checks": [{"for": ["an order of 0.89", "an order of 0.74", "an order of 0.50"], "about": "The Kubo–Greenwood formula on plane-wave DFT in VASP, with our own extrapolation from an added scattering rate η to none, in three random supercells of about 200 sites, with their atoms at rest after relaxations by a learned potential and then PBEsol. The cells' scatter leaves a value unsure by several per cent or more, in all the methods alike, so close members' order is unsure. We didn't calculate whether a crystal would hold so much disorder. We compared about 680 of our results with about 3 defects for each 100 sites, in PBEsol, with the dilute limit by another method and program, which they needn't match exactly. In hosts with ample carriers, about 530 defects with no spin gave a median of 0.99 times that limit, with four fifths between 0.78 and 1.22 times, and all between 0.3 and 2.5. Another 70 weak scatterers, whose limit is under 5 µΩ·cm, gave 0.8 to 2.3 times, and 34 that were run with spin 0.2 to 1.9. In semimetals and other hosts with few carriers, 46 gave 0.1 to 3.3 times. That leaves out the cases that we call unresolved and ten whose guests lay in another place, and no larger amount was compared. The functionals share these errors, so their spread is no bound on them. This method narrowly passed its lab check on crystals. r²SCAN (or PBEsol, for three with moments) was off by a factor of 1.32 on average, where our limit for passing is 1.35, against the measured residual resistivities of 21 crystals with 2 to 26% of vacancies or solutes. It gave 0.6 to 1.3 times the measured value, but 3.5 times for one nitride whose perfect crystal is unstable. It put in the right order all ten pairs that differ only in amount, and whose measured values differ by over 20%. None had interstitials or exchanged atoms, and none was of NiAl, TiN, Ru, Mo, Rh or Ir."}, {"for": ["amorphous"], "about": "The Kubo–Greenwood formula on plane-wave DFT in VASP, with our own extrapolation from an added scattering rate η to none, in three glasses of about 140 atoms that a learned potential quenched, with their atoms at rest after relaxations by a learned potential and then PBEsol. The cells' scatter leaves a value unsure by several per cent or more, in all the methods alike, so close members' order is unsure. We haven't tested the size of the glass's cell, or the speed of its quench. This method missed its lab check on glasses. r²SCAN (or PBEsol, for one with moments) was off by a factor of 1.5 on average, where our limit for passing is 1.35, against the measured resistivities of 14 amorphous alloys of transition metals with Si, Al or N. It was too low for 12 of them, and sevenfold too low for the richest in Si. It also put two of Ti with Si in the wrong order, among three pairs that differ only in composition. All were of two elements, only one had N, and none had Cu, Ru, Rh, Ir, B, C, O or two transition metals."}], "members": [{"member": "an order of 0.89", "note": "In r²SCAN the cells differ so much that the value is over 15% unsure.", "r²SCAN": 67.8, "PBEsol": 60.7, "LDA": 59.0}, {"member": "an order of 0.74", "r²SCAN": 110.0, "PBEsol": 97.4, "LDA": 94.6}, {"member": "an order of 0.50", "note": "A cell changed its shape by 5%, which a film's surroundings might not allow. A relaxation stopped early, with forces of up to 0.12 eV/Å and pressures of up to 0.5 GPa.", "r²SCAN": 119.0, "PBEsol": 110.0, "LDA": 108.0}, {"member": "amorphous", "note": "In our lab check, glasses with 65% of Si or more came out too low, by up to sevenfold.", "r²SCAN": 163.0, "PBEsol": 148.0, "LDA": 146.0}], "agreement": {"margin": 2.0, "all methods": {"on_each_member's_sign": {"agree": 4, "disagree": 0}, "on_each_pair's_order": {"agree": 6, "disagree": 0}}, "PBEsol against r²SCAN": {"on_each_member's_sign": {"agree": 4, "disagree": 0}, "on_each_pair's_order": {"agree": 6, "disagree": 0}, "mean_difference": -10.9, "mean_absolute_difference_as_percent_of_the_mean_size": 9.5, "mean_absolute_difference_in_changes_between_members_as_percent_of_their_mean_size": 9.3}, "LDA against r²SCAN": {"on_each_member's_sign": {"agree": 4, "disagree": 0}, "on_each_pair's_order": {"agree": 6, "disagree": 0}, "mean_difference": -13.1, "mean_absolute_difference_as_percent_of_the_mean_size": 11.4, "mean_absolute_difference_in_changes_between_members_as_percent_of_their_mean_size": 9.8}}}]}